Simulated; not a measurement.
{"formula": "Ni4PdAlAs", "space_group": "P4/mmm", "property": "relaxed structure and formation energy", "method": {"name": "r²SCAN", "program": "dft", "known_error": "On alloys and other crystals with few anions or none in our tests, it missed measured formation enthalpies by 0.05 eV per atom and volumes by 1.5% on average. Its competing phases and elements may have used one too. Put on one zero, their energies agreed within 0.13 meV per atom in nine of ten, but about one magnetic run in fifty ended in another state."}, "notes": ["A learned potential took the relaxation's first steps, and DFT finished it. No distortion of lower symmetry was looked for, except any that an order of spins or orbitals brings, so the crystal may be unstable against one.", "The hull is built from a list of measured and predicted phases of these elements, in the same method. Most of those were relaxed by a learned potential and then loosely by DFT, which in a few left the potential's cell as it was.", "In our tests the cohesive energies of 22 transition metals missed by 0.4 eV per atom on average, and a compound carries its elements' errors in proportion.", "The states at the Fermi level are averaged over about 0.1 eV.", "Our list of phases has no other structure of this formula, so none was compared."], "structure": {"cell": {"a": 3.677, "c": 6.491}, "sites": [["Ni", "4i", 0, 0.5, 0.2835], ["Pd", "1a", 0, 0, 0], ["Al", "1c", 0.5, 0.5, 0], ["As", "1b", 0, 0, 0.5]], "relaxed_in": "r²SCAN", "before_relaxation": {"source": "a calculated one from the Open Quantum Materials Database", "space_group": "P4/mmm", "cell": {"a": 3.699, "c": 6.519}, "sites": [["Ni", "4i", 0, 0.5, 0.2844], ["Pd", "1a", 0, 0, 0], ["Al", "1c", 0.5, 0.5, 0], ["As", "1b", 0, 0, 0.5]]}}, "values": {"formation_energy_eV_per_atom": -0.406, "energy_above_hull_meV_per_atom": 11, "cohesive_energy_eV_per_atom": 4.57, "band_gap_eV": 0.0, "states_at_fermi_level_per_eV_per_atom": 0.15, "unenhanced_sommerfeld_coefficient_mJ_per_K2_per_mol_of_atoms": 0.34, "density_g_per_cm3": 8.38, "volume_Å3_per_atom": 12.54, "magnetic_order": "none", "dimensions_of_bonding": 3, "is_polar": false, "nearest_neighbours_Å": {"Ni–As": 2.31, "Pd–Al": 2.6}, "neighbours": {"Ni": "2 As at 2.31 Å (105° apart), 5 Ni (4 at 2.60 and 1 at 2.81 Å), 2 Pd at 2.60 Å and 2 Al at 2.60 Å", "Pd": "4 Al at 2.60 Å and 8 Ni at 2.60 Å [cuboctahedron]", "Al": "4 Pd at 2.60 Å and 8 Ni at 2.60 Å [cuboctahedron]", "As": "8 Ni at 2.31 Å [AsNi₈ cube]"}, "shortest_distances_of_other_pairs_Å": {"Pd–Pd": 3.68, "Al–Al": 3.68}, "lowest_mixture_of_other_formulas": [{"formula": "Ni5AlAs", "space_group": "P4/mmm", "share_of_atoms": 0.5, "formation_energy_eV_per_atom": -0.369, "structure_is_by_analogy": true}, {"formula": "Ni12As5", "space_group": "I4/m", "share_of_atoms": 0.243, "formation_energy_eV_per_atom": -0.224, "structure_is_by_analogy": true}, {"formula": "Pd2Al", "space_group": "Pnma", "share_of_atoms": 0.214, "formation_energy_eV_per_atom": -0.828, "structure_is_from": "the Materials Project"}, {"formula": "Ni", "share_of_atoms": 0.043}], "energy_above_that_mixture_meV_per_atom": 11}, "notes_on_the_results": {"notes": ["The formation energy is relative to ferromagnetic fcc Ni, fcc Pd (ferromagnetic in r²SCAN, unlike the real metal; the moments lower that metal by about 10 meV per Pd atom), fcc Al and black As (not its usual form).", "No lower state came from starting with parallel spins.", "Its electrons could fill whole bands, but these overlap the next by at least 1.24 eV."]}, "run_times": {"relaxation_and_ground_state": ["The learned potential PET-OMat, first guess at the structure, which DFT may not use (7 atoms): 7 s on 4 vCPUs (AMD EPYC).", "r²SCAN single point, 5 runs (7 atoms): from 8 s (100 k-points, spin-polarised) to 17 s (384 k-points, spin-polarised, light settings) on 4 vCPUs (AMD EPYC), summing to 58 s.", "r²SCAN relaxation (7 atoms, 392 k-points, 6 steps): 20 s on 4 vCPUs (AMD EPYC).", "r²SCAN single point with band energies (7 atoms, 486 k-points, bands at 234 k-points): 24 s on 4 vCPUs (AMD EPYC).", "Together these used 7.3 vCPU-minutes."]}}